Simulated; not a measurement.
{"formula": "Hf4Bi2SbP", "space_group": "P-3m1", "property": "plasma frequency and Fermi velocity", "method": {"name": "r²SCAN", "program": "The DFT code and BoltzTraP2 26.3.1", "known_error": "In our tests on 28 metals, its plasma frequencies missed the measured ones by 13% in the median and were mostly too high, most of all in the magnets Fe and FeSn, at 1.7 and 2.6 times the measured."}, "notes": ["BoltzTraP2 interpolated the bands from 7478 irreducible k-points. The sums over the Fermi surface are at 300 K, without spin–orbit coupling. The plasma frequency is Drude's, unscreened. All electrons are taken to have one mean free path λ, which isn't calculated. Correlations that make electrons heavier are left out."], "values": {"plasma_frequency_eV": 2.39, "rms_fermi_velocity_1e5_m_per_s": 4.32, "resistivity_times_mean_free_path_1e-16_ohm_m2": 40.3, "lowest_plasma_frequency_eV": 2.1, "highest_plasma_frequency_eV": 2.52, "resistivity_times_mean_free_path_along_best_axis_1e-16_ohm_m2": 36.4, "resistivity_times_mean_free_path_along_worst_axis_1e-16_ohm_m2": 51.4}, "structure": {"cell": {"a": 3.966, "c": 13.585}, "sites": [["Hf", "2d", "1/3", "2/3", 0.1225], ["Hf", "2d", "1/3", "2/3", 0.4093], ["Bi", "2d", "1/3", "2/3", 0.7378], ["Sb", "1a", 0, 0, 0], ["P", "1b", 0, 0, 0.5]], "relaxed_in": "r²SCAN", "starting_structure": "a calculated one from the Open Quantum Materials Database"}, "ground_state": {"method": "r²SCAN", "program": "dft", "energy_above_hull_meV_per_atom": 66, "magnetic_order": "none"}, "notes_on_the_results": {"notes": ["The plasma frequency is 2.52 eV in the ab plane and 2.10 along c, with a root mean square of 2.39. On their own k-mesh, these sums have 0.27 states per eV and atom at the Fermi level.", "The resistivity times λ is 36.4 × 10⁻¹⁶ Ω m² in the ab plane and 51.4 along c, with a harmonic mean of 40.3."]}, "run_times": {"this_property": ["r²SCAN single point with band energies (8 atoms, 300 k-points, bands at 69 k-points): 35 s on 4 vCPUs (Intel Xeon).", "r²SCAN single point with band energies, 14 runs (8 atoms, 300 k-points): from 12 s (bands at 147 k-points) to 72 s (bands at 1,870 k-points) on 16 vCPUs (Intel Xeon), summing to 9.1 min.", "BoltzTraP2, band interpolation and Boltzmann transport, 5 runs (8 atoms, 6 bands): from 3 s (69 irreducible k-points) to 34 s (2,459 irreducible k-points) on 4 vCPUs (AMD EPYC), summing to 54 s.", "BoltzTraP2, band interpolation and Boltzmann transport (8 atoms, 6 bands, 7,478 irreducible k-points): 4.6 min on 32 vCPUs (AMD EPYC).", "Together these used 5.0 vCPU-hours."]}}